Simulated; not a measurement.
{"formula": "GdPd2In", "space_group": "Fm-3m", "property": "altermagnetism and spin splitting", "method": {"name": "r²SCAN", "program": "dft", "known_error": "Its classing of a given order agreed with a second analysis for all 137 antiferromagnets in our tests, so it is as sure as the calculated order and structure."}, "notes": ["The remaining notes are on the crystal's structure and ground state.", "A real form can lie above another if it is made at high pressure or temperature. DFT can also misrank two forms, as r²SCAN puts rutile above anatase, and hcp Co above bcc.", "r²SCAN can choose the wrong magnetic order in a metal."], "values": {"is_altermagnet": false, "largest_spin_moment_within_a_sphere_μB": 7.06}, "structure": {"cell": {"a": 6.794}, "sites": [["Gd", "4a", 0, 0, 0], ["Pd", "8c", 0.25, 0.25, 0.25], ["In", "4b", 0.5, 0.5, 0.5]], "relaxed_in": "r²SCAN", "starting_structure": "a measured one from the Crystallography Open Database"}, "ground_state": {"method": "r²SCAN", "program": "dft", "energy_above_hull_meV_per_atom": 30, "magnetic_order": "antiferromagnetic"}, "notes_on_the_results": {"notes": ["In the calculated order, spins are opposed in 2/3 of the Gd–Gd pairs at 4.80 Å and in none at 6.79 Å. The real crystal's pattern can be another.", "It isn't an altermagnet, since a translation takes one spin's atoms to the other's, which makes the two spins' bands the same at every k-point. None of the orders that were searched is one.", "The remaining notes are on the crystal's structure and ground state.", "The crystal lies 30 meV per atom above another structure of this formula, one built by analogy in space group P6_3/mmc."]}}